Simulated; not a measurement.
{"about": "The threshold displacement energy is the least kinetic energy that one atom of a crystal has to be given for a defect to be left behind. It decides which ions and electrons damage the crystal in plasma etching, ion implantation and electron microscopy, and it depends strongly on the direction of the kick.", "case": "Al, bonded to 4 N, in AlN (wurtzite structure), kicked in one direction (about 3° off the line of one of its bonds, towards that neighbour, 3° from pointing at a bonded neighbour)", "series": ["Displacing Al, bonded to 4 N, in AlN (wurtzite structure), as the kick's direction (indexed in hexagonal axes) changes", "Displacing an atom A, bonded to 4 X, in crystals AX of the wurtzite structure, with the kick's direction fixed (about 3° off the line of one of its bonds, towards that neighbour, 3° from pointing at a bonded neighbour), as the crystal changes"], "method": "Born–Oppenheimer molecular dynamics in r²SCAN, in VASP (plane waves to 400 eV, the PAW files Al_GW, N_GW_new, the Γ point alone, no spin, and Gaussian smearing of 0.1 eV), in a cell of 192 atoms at the lattice constants of r²SCAN. One atom of the relaxed crystal is given the kick, and our own velocity Verlet integrator moves the atoms on VASP's forces. Friction on the half of the atoms that lie farthest from the kick stands in for the rest of the crystal. A trajectory ends once every atom is back on a site of its own element, though not necessarily its first one, or once the damage has stopped changing. What is left is then relaxed, and counts as damage if an atom is still out of place and the cell lies over 0.5 eV above the perfect one. The kick is raised in strides of 20%, or more while no atom gets far, and the first stride that leaves damage is halved. Where an atom first went over 1.8 bonds and came back, at under two thirds of the threshold, the kicks 9.5% on either side are tried too. In this direction the damage was watched three times as long as in others, since that of one kick had healed, or seemed to change, after the usual time.", "limits": "The nuclei are classical and start at rest, with no thermal or zero-point motion, which would blur the threshold. The electrons stay in their lowest state without spin, so excited states and doping play no part. The cell as a whole is neutral, though a vacancy and an interstitial in it can take opposite charges. Damage counts as lasting if it's still there at the end, however small the barrier to its healing, so much of it may not survive at room temperature. A stronger kick doesn't always leave more damage, and a narrow window of damage can be missed between the kicks that were tried, or below them.", "tests_of_the_method": "The cell's size, the friction and the rules for ending a trajectory were tested without DFT, on 180 thresholds in eight classical models of Si, diamond, SiC, GaN, CdTe, quartz and MgO, against longer runs in cells of about 4,000 atoms with no friction, and with the damage relaxed in both. Of the thresholds for any damage, 60% were the same and 86% within 20%, but 8% differed by over a factor of 1.5, and those for a vacancy and an interstitial did about as well. In the same models a search in steps of 9.5% found a lower window of damage in a tenth of the cases, a median 30% lower. The PAW files' errors at short range are from two free atoms' energy in r²SCAN, in VASP at 400 eV, less that with all electrons, in PySCF. Of 24 relaxed vacancy–interstitial pairs that were drawn at random (in Al2O3, AlN, GaAs, Ge, MgO, Si3N4, SiC, SiGe, SiO2), and run for 0.5 ps at about 250 K, 24 lasted. ", "lab_check": "In tetrahedral semiconductors this method passed its check against measurements. It sets r²SCAN's least threshold for a vacancy and an interstitial, over 10 to 16 directions, against one study's least threshold for each atom, as measured by irradiation with electrons: Si in Si, 10.4 against 12.9 eV (−19%, Loferski and Rappaport, Phys. Rev. 111, 432 (1958)); Ge in Ge, 9.52 against 14.5 eV (−34%, Loferski and Rappaport, Phys. Rev. 111, 432 (1958)); C in diamond, 31.1 against 35 eV (−11%, Phys. Rev. B 14, 3690 (1976)); C in SiC (3C), 18 against 21 eV (−14%, Limoge, C. R. Physique 9, 370 (2008)); As in GaAs, 10.4 against 10 eV (+4%, Barry et al., IEEE Trans. Nucl. Sci. 37, 1726 (1990)); P in InP, 10.4 against 8 eV (+30%, Massarani and Bourgoin, Phys. Rev. B 34, 2470 (1986)); Ga in GaN, 23.7 against 19 eV (+25%, IEEE Trans. Nucl. Sci. (2002)). The median error is 19%, against a pass mark of 25%. Of the 13 pairs whose measured values differ by a factor of 1.5 or more, 11 are in the right order, against a mark of 80%, and the error in their log ratios is 32% of those ratios' size, against a mark of 50%. Our rule for an empty site was changed after InP's first results had been seen. That is 7 of the 14 atoms that were planned, and the rest were left out for their cost and their little use in chips. Indium in InP wasn't among them, as its two measurements disagree (3 to 4 eV, and 6.7), but our 10.4 eV is at least 55% over both, and with 6.7 the pairs' order would just miss its mark. Our damage may be among any element and has to last only a picosecond or less, whereas a measurement is put down to one element, and sees only defects that last far longer.", "crystal_in_r²SCAN": {"name": "AlN (wurtzite structure)", "axes_in_which_directions_are_indexed_Å": {"a": [3.103, 0.0, 0.0], "b": [-1.552, 2.687, 0.0], "c": [0.0, 0.0, 4.976]}, "volume_per_atom_Å³": 10.37, "masses_Da": {"Al": 26.98, "N": 14.01}, "shortest_distance_between_the_supercell's_images_Å": 13.6, "the_struck_atom's_bonds_Å": {"N": [1.89, 1.89, 1.89, 1.9]}, "the_struck_atom's_Bader_charge": 2.4, "mean_Bader_charges": {"Al": 2.4, "N": -2.4}}, "direction": {"name": "about 3° off the line of one of its bonds, towards that neighbour, 3° from pointing at a bonded neighbour", "unit_vector": [-0.848, -0.434, -0.305], "atoms_near_its_line": [{"element": "N", "ahead_Å": 1.88, "aside_Å": 0.09}, {"element": "Al", "ahead_Å": 2.46, "aside_Å": 1.83}, {"element": "Al", "ahead_Å": 2.48, "aside_Å": 1.86}, {"element": "Al", "ahead_Å": 2.63, "aside_Å": 1.64}, {"element": "N", "ahead_Å": 4.52, "aside_Å": 1.56}]}, "threshold_displacement_energy_in_r²SCAN": {"for_any_lasting_damage": {"eV": 26.0, "between_eV": [24.8, 27.1]}, "for_a_vacancy_and_an_interstitial": {"eV": 26.0, "between_eV": [24.8, 27.1]}, "about": "Each is the middle of the two kicks that it lies between. The second needs an empty site: one that is left over when as many sites as possible are each given an atom of their own, within 0.8 of their shortest bond, or 0.65 for an atom of another element that has a nearer site. The second is usually sought up to three times the first, or 153 eV. The first also counts switched bonds and swapped atoms, if they cost over 0.5 eV. Either counts damage among any of the crystal's elements, and not only the struck one."}, "kicks_tried_in_r²SCAN": [{"kick_eV": 11.9, "outcome": "no damage: the crystal healed", "farthest_move_of_the_struck_atom_Å": 0.77, "most_kinetic_energy_of_another_atom_eV": 6.3, "fs": 75, "steps": 38, "drift_in_energy_as_percent_of_the_kick": 1.0}, {"kick_eV": 14.3, "outcome": "no damage: the crystal healed", "farthest_move_of_the_struck_atom_Å": 0.83, "most_kinetic_energy_of_another_atom_eV": 7.8, "fs": 77, "steps": 41, "drift_in_energy_as_percent_of_the_kick": 1.0}, {"kick_eV": 17.2, "outcome": "no damage: the crystal healed", "farthest_move_of_the_struck_atom_Å": 0.89, "most_kinetic_energy_of_another_atom_eV": 9.9, "fs": 75, "steps": 43, "drift_in_energy_as_percent_of_the_kick": 0.6}, {"kick_eV": 20.6, "outcome": "no damage: the crystal healed", "farthest_move_of_the_struck_atom_Å": 0.96, "most_kinetic_energy_of_another_atom_eV": 12.3, "fs": 305, "steps": 120, "drift_in_energy_as_percent_of_the_kick": 0.8}, {"kick_eV": 24.8, "outcome": "no damage: the crystal healed, after 2 N atoms had changed places", "farthest_move_of_the_struck_atom_Å": 1.03, "most_kinetic_energy_of_another_atom_eV": 15.3, "fs": 326, "steps": 129, "drift_in_energy_as_percent_of_the_kick": 2.5}, {"kick_eV": 27.1, "outcome": "damage (empty sites: 1 N; atoms between sites or sharing one: 2 N)", "farthest_move_of_the_struck_atom_Å": 1.07, "most_kinetic_energy_of_another_atom_eV": 17.1, "stored_energy_eV": 9.27, "fs": 736, "steps": 248, "drift_in_energy_as_percent_of_the_kick": 0.2}, {"kick_eV": 29.7, "outcome": "damage (empty sites: 1 N; atoms between sites or sharing one: 2 N)", "farthest_move_of_the_struck_atom_Å": 1.12, "most_kinetic_energy_of_another_atom_eV": 19.0, "stored_energy_eV": 9.53, "fs": 702, "steps": 277, "drift_in_energy_as_percent_of_the_kick": 3.0}], "course_of_the_weakest_damaging_kick_in_r²SCAN": {"kick_eV": 27.1, "columns": ["fs", "the struck atom's distance from its site, Å", "its kinetic energy, eV", "the cell's potential energy, eV"], "rows": [[3.23, 0.44, 23.24, 3.68], [4.86, 0.64, 16.64, 9.07], [7.51, 0.86, 4.97, 11.49], [10.75, 0.99, 0.94, 8.37], [15.95, 1.06, 0.12, 13.8], [24.49, 1.02, 0.58, 17.1], [35.7, 0.68, 2.25, 17.15], [54.57, 0.12, 1.67, 18.41], [83.24, 0.55, 0.0, 19.92], [122.68, 0.18, 0.5, 17.37], [179.94, 0.17, 0.1, 16.07], [272.84, 0.1, 0.07, 14.13], [406.06, 0.18, 0.01, 12.15], [609.56, 0.06, 0.02, 10.64]], "highest_potential_energy": {"eV": 20.21, "as_percent_of_the_kick": 75, "fs": 63.4, "the_struck_atom's_distance_from_its_site_Å": 0.34}, "most_kinetic_energy_of_another_atom": {"element": "N", "eV": 17.05, "fs": 10.8}, "closest_approaches_Å": {"Al–Al": 2.33, "Al–N": 1.26, "N–N": 1.36}, "error_of_the_PAW_files_for_two_free_atoms_that_close_as_percent_of_the_kick": {"Al–N": 0.3, "N–N": 0.1}}, "what_it_leaves_in_r²SCAN": {"kick_eV": 27.1, "the_struck_atom_ends": "on its own site, 0.1 Å from its start", "empty_sites": [{"element": "N", "from_the_struck_atom's_site_Å": 1.89}], "atoms_out_of_place": 2, "those_atoms": [{"atom": "another N (number 183)", "moved_Å": 3.58, "nearest_site": "N", "from_that_site_Å": 0.55, "from_the_nearest_empty_site_or_its_periodic_image_Å": 3.58, "shares_that_site_with_number": 159, "neighbours_Å": [["N", 1.49], ["Al", 1.82], ["Al", 1.83], ["Al", 1.91]]}, {"atom": "another N (number 159)", "moved_Å": 0.99, "nearest_site": "N", "from_that_site_Å": 0.99, "from_the_nearest_empty_site_or_its_periodic_image_Å": 2.65, "shares_that_site_with_number": 183, "neighbours_Å": [["N", 1.49], ["Al", 1.73], ["Al", 1.89], ["Al", 2.06]]}], "atoms_that_took_a_like_atom's_site": 0, "stored_energy_eV": 9.27, "stored_as_percent_of_the_kick": 34}, "energies_by_method": {"about": "Single points in VASP, without spin, on the r²SCAN structures from the kick of 27.1 eV, each less the perfect cell's energy in the same method. They show how far the methods agree on the energies behind the threshold, and aren't thresholds themselves.", "potential_energy_of_its_highest_frame": {"r²SCAN": {"eV": 20.21}, "PBEsol": {"eV": 18.68, "percent_over_r²SCAN": -7.6}, "RPBE": {"eV": 19.4, "percent_over_r²SCAN": -4.0}, "HSE06": {"eV": 19.85, "percent_over_r²SCAN": -1.8}, "with_other_settings": {"r²SCAN on four k-points": {"eV": 20.24, "percent_over_r²SCAN": 0.1}, "r²SCAN at 900 eV, with the PAW files Al_GW, N_h_GW": {"eV": 20.25, "percent_over_r²SCAN": 0.2}}, "the_methods_agree_on_its_sign": true}, "energy_stored_in_the_relaxed_damage": {"r²SCAN": {"eV": 9.27}, "PBEsol": {"eV": 8.49, "percent_over_r²SCAN": -8.5}, "RPBE": {"eV": 8.8, "percent_over_r²SCAN": -5.1}, "HSE06": {"eV": 9.0, "percent_over_r²SCAN": -2.9}, "with_other_settings": {"r²SCAN on four k-points": {"eV": 9.29, "percent_over_r²SCAN": 0.2}, "r²SCAN at 900 eV, with the PAW files Al_GW, N_h_GW": {"eV": 9.3, "percent_over_r²SCAN": 0.2}}, "the_methods_agree_on_its_sign": true}, "spin": "In r²SCAN, a start from parallel moments on the atoms around the damage finds no lower state with spin."}, "projectiles_from_r²SCAN's_threshold_for_any_damage": {"about": "The least energy with which each could hand a free atom of this element 26.0 eV, in one head-on collision. These aren't a real ion's thresholds: it loses energy on its way in and pushes on several atoms at once, but in a compound can hand on more by way of another element's atom.", "ions_eV": {"H": 187.0, "He": 57.8, "B": 31.8, "F": 26.8, "Ar": 27.0, "As": 33.4, "Xe": 46.0}, "electron_keV": 256.0}, "repeats": [{"method": "r²SCAN as above, in steps of 9.5% down to half the threshold, to see whether the search had passed over a window of damage", "kicks_that_left_no_damage_eV": [13.1, 14.3, 15.7, 17.2, 18.8, 20.6, 22.6, 24.8], "kicks_that_left_damage_eV": []}], "structures": {"about": "Lengths are in Å, positions are Cartesian, and atoms are counted from 0.", "primitive_cell": {"symbols": ["Al", "Al", "N", "N"], "cell": [[3.1032, 0.0, 0.0], [-1.5516, 2.6875, 0.0], [0.0, 0.0, 4.9755]], "positions": [[0.0, 1.7916, 4.9638], [1.5516, 0.8958, 2.4761], [0.0, 1.7916, 1.8864], [1.5516, 0.8958, 4.3742]]}, "struck_atom_of_the_primitive_cell": 0, "supercell_in_primitive_vectors": [[3, 3, -2], [-3, -3, -2], [1, 5, 0]], "struck_atom_of_the_supercell": {"number": 0, "starts_at": [-3.103, -3.583, -4.987]}, "supercell_after_the_kick_of_27.1_eV": {"symbols": ["Al", "Al", "N", "N", "Al", "Al", "N", "N", "Al", "Al", "N", "N", "Al", "Al", "N", "N", "Al", "Al", "N", "N", "Al", "Al", "N", "N", "Al", "Al", "N", "N", "Al", "Al", "N", "N", "Al", "Al", "N", "N", "Al", "Al", "N", "N", "Al", "Al", "N", "N", "Al", "Al", "N", "N", "Al", "Al", "N", "N", "Al", "Al", "N", "N", "Al", "Al", "N", "N", "Al", "Al", "N", "N", "Al", "Al", "N", "N", "Al", "Al", "N", "N", "Al", "Al", "N", "N", "Al", "Al", "N", "N", "Al", "Al", "N", "N", "Al", "Al", "N", "N", "Al", "Al", "N", "N", "Al", "Al", "N", "N", "Al", "Al", "N", "N", "Al", "Al", "N", "N", "Al", "Al", "N", "N", "Al", "Al", "N", "N", "Al", "Al", "N", "N", "Al", "Al", "N", "N", "Al", "Al", "N", "N", "Al", "Al", "N", "N", "Al", "Al", "N", "N", "Al", "Al", "N", "N", "Al", "Al", "N", "N", "Al", "Al", "N", "N", "Al", "Al", "N", "N", "Al", "Al", "N", "N", "Al", "Al", "N", "N", "Al", "Al", "N", "N", "Al", "Al", "N", "N", "Al", "Al", "N", "N", "Al", "Al", "N", "N", "Al", "Al", "N", "N", "Al", "Al", "N", "N", "Al", "Al", "N", "N", "Al", "Al", "N", "N", "Al", "Al", "N", "N"], "cell": [[4.6548, 8.0624, -9.9511], [-4.6548, -8.0624, -9.9511], [-4.6548, 13.4373, 0.0]], "positions": [[-3.06, -3.54, -4.98], [-1.54, -4.48, -7.48], [-3.1, -3.58, -8.06], [-1.55, -4.48, -5.58], [-4.66, -0.9, -4.99], [-3.1, -1.78, -7.49], [-4.66, -0.9, -8.06], [-3.1, -1.78, -5.59], [-6.21, 1.79, -5.0], [-4.65, 0.9, -7.49], [-6.21, 1.8, -8.06], [-4.66, 0.89, -5.59], [-7.77, 4.49, -4.97], [-6.21, 3.59, -7.47], [-7.77, 4.49, -8.06], [-6.21, 3.59, -5.57], [-1.54, -0.86, -10.01], [0.0, -1.78, -12.46], [-1.55, -0.92, -13.07], [0.01, -1.79, -10.56], [-1.55, -0.88, -4.99], [-0.01, -1.79, -7.49], [-1.55, -0.89, -8.09], [-0.01, -1.79, -5.58], [-1.55, -0.92, -0.04], [0.01, -1.79, -2.51], [-1.55, -0.88, -3.09], [0.01, -1.8, -0.61], [-3.08, 1.78, -10.01], [-1.5, 0.98, -12.72], [-3.21, 1.82, -12.97], [-1.53, 0.91, -10.64], [-3.11, 1.79, -5.0], [-1.55, 0.9, -7.5], [-3.1, 1.79, -8.09], [-1.56, 0.89, -5.59], [-3.13, 1.8, -0.05], [-1.55, 0.9, -2.5], [-3.1, 1.79, -3.09], [-1.55, 0.89, -0.6], [-4.65, 4.47, -4.99], [-3.11, 3.57, -7.48], [-4.66, 4.48, -8.06], [-3.11, 3.57, -5.58], [-4.66, 4.48, -0.01], [-3.1, 3.58, -2.51], [-4.65, 4.48, -3.09], [-3.1, 3.59, -0.62], [-6.12, 7.17, -4.97], [-4.65, 6.27, -7.48], [-6.21, 7.17, -8.07], [-4.62, 6.26, -5.58], [0.0, 1.79, -10.01], [1.64, 0.89, -12.37], [0.21, 1.91, -12.86], [1.59, 0.88, -10.5], [-0.01, 1.78, -4.99], [1.55, 0.9, -7.49], [0.0, 1.79, -8.09], [1.55, 0.9, -5.58], [0.0, 1.79, -0.02], [1.55, 0.9, -2.5], [0.0, 1.79, -3.09], [1.55, 0.9, -0.6], [0.34, 1.99, 5.17], [1.56, 0.9, 2.49], [-0.02, 1.78, 1.92], [1.63, 0.92, 4.38], [-1.56, 4.49, -9.94], [0.04, 3.66, -12.37], [-1.54, 4.46, -13.03], [0.0, 3.63, -10.5], [-1.55, 4.47, -5.0], [0.0, 3.57, -7.48], [-1.56, 4.48, -8.05], [-0.02, 3.55, -5.58], [-1.56, 4.48, -0.02], [0.0, 3.58, -2.5], [-1.55, 4.47, -3.09], [0.0, 3.58, -0.59], [-3.1, 7.17, -9.97], [-1.55, 6.27, -12.45], [-3.1, 7.16, -13.04], [-1.55, 6.27, -10.56], [-3.08, 7.17, -4.98], [-1.55, 6.27, -7.47], [-3.1, 7.17, -8.07], [-1.55, 6.26, -5.57], [-3.09, 7.16, 0.0], [-1.54, 6.27, -2.5], [-3.09, 7.17, -3.08], [-1.55, 6.26, -0.6], [-4.65, 9.86, -9.97], [-3.1, 8.96, -12.45], [-4.65, 9.86, -13.04], [-3.11, 8.96, -10.56], [-4.65, 9.87, -4.98], [-3.1, 8.96, -7.48], [-4.66, 9.86, -8.07], [-3.13, 8.96, -5.58], [-4.65, 9.85, -0.01], [-3.11, 8.96, -2.49], [-4.66, 9.86, -3.09], [-3.11, 8.95, -0.59], [1.56, 4.49, -9.94], [3.11, 3.59, -12.44], [1.58, 4.52, -13.05], [3.1, 3.59, -10.55], [1.53, 4.43, -4.98], [3.11, 3.58, -7.46], [1.55, 4.46, -8.06], [3.11, 3.57, -5.57], [1.56, 4.49, -0.03], [3.11, 3.59, -2.5], [1.55, 4.47, -3.08], [3.11, 3.58, -0.6], [0.0, 7.17, -9.96], [1.56, 6.3, -12.45], [0.0, 7.17, -13.05], [1.54, 6.27, -10.57], [0.0, 7.17, -4.99], [1.54, 6.25, -7.47], [0.0, 7.17, -8.06], [1.5, 6.18, -5.58], [0.0, 7.16, -0.01], [1.55, 6.28, -2.5], [0.0, 7.17, -3.08], [1.55, 6.27, -0.6], [-1.55, 9.85, -9.96], [-0.01, 8.96, -12.46], [-1.55, 9.86, -13.05], [-0.01, 8.95, -10.58], [-1.58, 9.86, -4.97], [-0.01, 8.96, -7.46], [-1.56, 9.85, -8.07], [-0.07, 8.96, -5.56], [-1.56, 9.86, 0.0], [-0.04, 8.95, -2.47], [-1.58, 9.86, -3.07], [-0.02, 8.95, -0.57], [-3.1, 12.53, -9.95], [-1.55, 11.64, -12.45], [-3.09, 12.56, -13.03], [-1.55, 11.64, -10.56], [-3.11, 12.55, -4.99], [-1.55, 11.64, -7.47], [-3.1, 12.53, -8.06], [-1.56, 11.65, -5.57], [-3.1, 12.54, -0.01], [-1.55, 11.65, -2.5], [-3.1, 12.55, -3.09], [-1.55, 11.65, -0.6], [3.05, 7.05, -5.0], [4.64, 6.27, -7.48], [3.09, 7.12, -8.13], [4.66, 6.26, -5.58], [1.51, 9.85, -4.94], [3.04, 8.91, -7.59], [1.51, 9.87, -8.13], [3.35, 9.48, -4.77], [-0.01, 12.54, -4.99], [1.53, 11.63, -7.49], [-0.01, 12.54, -8.07], [1.53, 11.64, -5.6], [0.0, 12.54, -0.01], [1.53, 11.64, -2.47], [0.0, 12.55, -3.09], [1.55, 11.66, -0.59], [-1.53, 15.23, -9.93], [0.03, 14.33, -12.44], [-1.49, 15.24, -13.03], [0.01, 14.33, -10.54], [-1.55, 15.22, -4.99], [0.0, 14.33, -7.47], [-1.54, 15.23, -8.04], [0.0, 14.33, -5.57], [-1.55, 15.23, -0.01], [0.0, 14.34, -2.5], [-1.55, 15.23, -3.09], [0.0, 14.34, -0.6], [3.06, 12.49, -4.96], [4.66, 11.64, -7.56], [3.1, 12.53, -8.05], [2.72, 8.65, -5.82], [1.55, 15.21, -4.98], [3.11, 14.32, -7.47], [1.56, 15.22, -8.05], [3.11, 14.28, -5.57], [0.01, 17.91, -4.99], [1.55, 17.02, -7.47], [0.0, 17.91, -8.06], [1.56, 17.0, -5.58]]}}, "run_times": ["r²SCAN relaxation of the crystal's own cell in VASP (4 atoms): 152 s on 16 vCPUs (AMD EPYC).", "r²SCAN relaxation in VASP (192 atoms): 299 s on 32 vCPUs (Intel Xeon).", "a leg of a r²SCAN trajectory in VASP, 22 runs (192 atoms): 635 to 3,683 s each on 32 vCPUs (AMD EPYC, Intel Xeon).", "r²SCAN relaxation after a trajectory, in VASP, 2 runs (192 atoms): 402 to 480 s each on 32 vCPUs (AMD EPYC, Intel Xeon).", "single points in VASP (r²SCAN, PBEsol, RPBE), 3 runs (192 atoms): 165 to 204 s each on 32 vCPUs (AMD EPYC).", "single point in VASP (r²SCAN), 7 runs (192 atoms): 247 to 556 s each on 32 vCPUs (AMD EPYC, Intel Xeon).", "single points in VASP (r²SCAN, HSE06), 3 runs (192 atoms): 616 to 705 s each on 32 vCPUs (AMD EPYC, Intel Xeon).", "r²SCAN single point in VASP, with Bader's charges by critic2 (192 atoms): 220 s on 32 vCPUs (AMD EPYC)."]}